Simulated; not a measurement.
{"formula": "Bi6GeTe10", "space_group": "R-3m", "property": "Seebeck coefficient against doping and temperature", "of": {"carriers": "holes"}, "method": {"name": "Boltzmann equation at a constant relaxation time, on HSE06's bands with spin–orbit coupling, as our own script fitted them to its levels and r²SCAN's", "program": "The DFT code and BoltzTraP2 26.3.1", "known_error": "In our tests on five undoped semimetals at 300 K, it had the wrong sign in two, and missed the measured coefficients by 8 to 79 μV/K, while it gave another, Fe₂VAl, a false gap of about 1 eV. In later tests with the DFT code on ScAs and WSi₂, whose bands overlap by over 1 eV, it had the right signs, and missed their small coefficients by up to 7 μV/K. In our tests on 16 doped crystals with gaps under 1 eV in r²SCAN, it missed 66 measured coefficients by 20 μV/K in the median, and nine in ten by under 70. Our checks add no k-points between the lines that a note describes, so a value can occasionally be off by several times what they show, above all where many bands cross near an edge, as in a supercell. The valence and conduction bands come so close near the Fermi level that the interpolation may not follow them, which our checks wouldn't show. That can put the mean conductivities about 10% off, the first set's mean coefficients about 10% or 10 μV/K, whichever is more, and the other values perhaps further."}, "notes": ["Each mass is that of one parabolic band with as many holes and the same conductivity or Seebeck coefficient. Those are of the holes alone, and count the undoped crystal's own among them. The Seebeck mass is null where no such band was found.", "The values without an axis are for grains of all orientations side by side.", "While one sign of carrier conducts, the coefficient depends on how the relaxation time changes with energy, and not on its length. The second set of values has scattering in proportion to the density of states, which in doped crystals missed measurements by more, nearly always falling short, and sometimes had the wrong sign.", "The highest power factor is sought among the dopings of 10¹⁷ to 10²¹ per cm³ that give the coefficient the carriers' own sign, and leave the Fermi level within 0.5 eV of the gap.", "Doping only moves the Fermi level in the static crystal's bands, which is crude at 10²¹ per cm³. Phonon drag and polarons are left out, and whether the crystal can be so doped or so heated isn't calculated.", "The remaining notes are on the crystal's structure and ground state.", "Without spin–orbit coupling, the gap in r²SCAN+rVV10 of a compound of Pb, Bi or Po can be far wider than the real one, as it is in PbTe and Bi₂Te₃.", "With spin–orbit coupling a gap in r²SCAN+rVV10 is usually too narrow, so it needn't be nearer the real one than the gap without."], "caution": "Some of these results are doubtful; see the notes after them.", "structure": {"cell": {"a": 4.37, "c": 104.72}, "sites": [["Bi", "6c", 0, 0, 0.2365], ["Bi", "6c", 0, 0, 0.2979], ["Bi", "6c", 0, 0, 0.4693], ["Ge", "3a", 0, 0, 0], ["Te", "6c", 0, 0, 0.0519], ["Te", "6c", 0, 0, 0.1164], ["Te", "6c", 0, 0, 0.1809], ["Te", "6c", 0, 0, 0.349], ["Te", "6c", 0, 0, 0.4137]], "relaxed_in": "r²SCAN+rVV10", "starting_structure": "a guess, made by putting other elements into another crystal's structure, and relaxing or resizing it with learned potentials"}, "values": {"net_doping_per_cm3": [1e+18, 1e+19, 1e+20, 1e+21], "seebeck_coefficient_microvolt_per_K": {"300 K": [54, 210, 118, 4], "600 K": [12, 104, 169, null], "900 K": [-8, 20, 157, null]}, "seebeck_coefficient_with_scattering_by_density_of_states_microvolt_per_K": {"300 K": [-28, -15, 42, -47], "600 K": [-41, -36, 15, -37], "900 K": [-52, -50, -23, null]}, "seebeck_coefficient_by_axis_microvolt_per_K": {"a": {"300 K": [45, 201, 117, -3], "600 K": [-4, 87, 165, 26], "900 K": [-24, 2, 144, 62]}, "c": {"300 K": [311, 338, 125, null], "600 K": [284, 308, 202, null], "900 K": [null, null, null, null]}}, "conductivity_over_relaxation_time_1e18_per_ohm_m_s": {"300 K": [0.38, 1.0, 8.7, 33], "600 K": [1.8, 1.9, 7.1, 31], "900 K": [4.0, 4.0, 6.3, null]}, "conductivity_over_relaxation_time_by_axis_1e18_per_ohm_m_s": {"a": {"300 K": [0.56, 1.4, 11, 40], "600 K": [2.5, 2.6, 9.3, 37], "900 K": [5.7, 5.6, 8.3, 33]}, "c": {"300 K": [0.039, 0.21, 3.1, null], "600 K": [0.3, 0.43, 2.6, null], "900 K": [null, null, null, null]}}, "undoped_seebeck_coefficient_microvolt_per_K": {"300 K": -29, "600 K": 1, "900 K": -11}, "undoped_seebeck_coefficient_with_scattering_by_density_of_states_microvolt_per_K": {"300 K": -34, "600 K": -41, "900 K": -52}, "undoped_seebeck_coefficient_by_axis_microvolt_per_K": {"a": {"300 K": -36, "600 K": -15, "900 K": -27}, "c": {"300 K": 208, "600 K": 278, "900 K": null}}, "undoped_conductivity_over_relaxation_time_1e18_per_ohm_m_s": {"300 K": 0.39, "600 K": 1.8, "900 K": 4.1}, "undoped_conductivity_over_relaxation_time_by_axis_1e18_per_ohm_m_s": {"a": {"300 K": 0.56, "600 K": 2.6, "900 K": 5.7}, "c": {"300 K": 0.032, "600 K": 0.28, "900 K": null}}, "undoped_carriers_of_each_sign_per_cm3": {"300 K": 1.2e+18, "600 K": 9.1e+18, "900 K": 2.8e+19}, "fermi_level_below_the_valence_band_top_eV": {"300 K": [0.0, 0.05, 0.15, 0.35], "600 K": [-0.03, -0.01, 0.11, 0.33], "900 K": [-0.06, -0.05, 0.05, 0.3]}, "conductivity_mass_in_electron_masses": {"300 K": [0.22, 0.29, 0.32, 0.84], "600 K": [0.36, 0.36, 0.41, 0.92], "900 K": [0.5, 0.51, 0.54, null]}, "seebeck_mass_in_electron_masses": {"300 K": [0.32, 0.56, 0.95, null], "600 K": [0.76, 0.78, 0.85, null], "900 K": [0.84, 0.84, 0.85, null]}, "highest_power_factor_over_relaxation_time_1e10_W_per_m_K2_s": {"300 K": 12, "600 K": null, "900 K": null}, "doping_at_that_power_factor_per_cm3": {"300 K": 8e+19, "600 K": null, "900 K": null}, "seebeck_coefficient_at_that_power_factor_microvolt_per_K": {"300 K": 135, "600 K": null, "900 K": null}, "gap_of_these_bands_eV": 0.02}, "ground_state": {"method": "r²SCAN+rVV10", "program": "dft", "energy_above_hull_meV_per_atom": 7, "magnetic_order": "none"}, "notes_on_the_results": {"notes": ["The bands are r²SCAN's, corrected by a fit to HSE06's own levels at 46 k-points. Near the edges the fit misses a point that is left out of it by about 8 meV, on average.", "The bands have a gap of 0.02 eV, against a gap of 0.03 eV in r²SCAN with spin–orbit coupling. A narrow gap or an overlap can change much with the method, and these results with it. HSE06 was made self-consistent on a thin k-mesh, which can widen a narrow gap by about 0.05 eV.", "The sums count the calculated bands' states within 1.2 eV of the band edges, with BoltzTraP2's limit on the Fermi function's argument (fd._FD_XMAX) set to 60. For the second set, our script finds the mean squared velocity at each energy in bins of 0.005 meV, on up to eight randomly shifted k-meshes.", "BoltzTraP2 interpolated the bands from 712 k-points that symmetry leaves distinct, and misses further points near the edges by about 4 meV. The crystal's lattice planes lie up to 34.9 Å apart, so each k-point near a band edge was put on a line of 16 across the zone, at right angles to those planes. As a check, the sums were repeated with lines of half as many, and with a Fourier series that is smoother from one line to the next, and on a coarser mesh of the interpolated bands, each time with other random shifts. That changes the given tables of Seebeck coefficients and conductivities by 5% or less, with a coefficient's size taken as at least 86 μV/K and at most 500. Any that it changes by over 5%, or doesn't give, is null, as is an axis's coefficient wherever its conductivity is. So is any mass or power factor that rests on one, or itself changes by over 10%, or whose best doping isn't settled.", "The undoped crystal's own electrons and holes change the coefficient by 10 μV/K or more up to 10¹⁹ per cm³ at 300 K, up to 10¹⁹ at 600 K and up to 10²⁰ at 900 K, and the second set's often at heavier doping and lower temperature too. Those values, of which some even have their sign reversed, hang on the gap, and on giving electrons and holes the same relaxation time.", "The undoped values hang on the gap, and the coefficient above all on the assumption that electrons and holes have the same relaxation time. At 600 K the two sets disagree even in its sign, so the bands alone don't settle it."]}, "run_times": {"this_property": ["r²SCAN single point, 2 runs (17 atoms): 13 s (49 k-points) and 19 s (100 k-points) on 4 vCPUs (AMD EPYC).", "r²SCAN single point with band energies (17 atoms, 49 k-points, bands at 35 k-points): 15 s on 16 vCPUs (AMD EPYC).", "r²SCAN single point with band energies (17 atoms, 49 k-points, bands at 3 k-points): 13 s on 4 vCPUs (AMD EPYC).", "r²SCAN+SOC single point with band energies, 6 runs (17 atoms, 49 k-points): from 19 s (bands at 4 k-points) to 77 s (bands at 51 k-points) on 16 vCPUs (AMD EPYC), summing to 5.2 min.", "Gaussian-process model of a hybrid's correction to the bands, 4 runs: 2 to 3 s each on 4 vCPUs (AMD EPYC), summing to 9 s.", "HSE06+SOC single point with band energies, 7 runs (17 atoms, 16 k-points, bands at 6 k-points, light settings): 5.3 to 7.6 min each on 16 vCPUs (AMD EPYC), summing to 42 min.", "r²SCAN+SOC single point with band energies, 11 runs (17 atoms, 49 k-points, bands at 53 k-points): 55 s to 4.2 min each on 16 vCPUs (Intel Xeon), summing to 28 min.", "BoltzTraP2, band interpolation and Boltzmann transport, 4 runs (17 atoms, 17 bands): from 12 s (360 irreducible k-points) to 96 s (712 irreducible k-points) on 4 vCPUs (AMD EPYC), summing to 4.3 min.", "Together these used 20 vCPU-hours."]}}